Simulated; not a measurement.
{"formula": "SrY2TiN4", "space_group": "Cmcm", "property": "electric field gradients and quadrupole couplings", "method": {"name": "r²SCAN", "program": "dft", "known_error": "In our tests on 74 crystals, 83 quadrupole couplings of various elements lay typically 10% from the measured ones, and within 25% four times in five, though small ones can be far off."}, "notes": ["The gradients are for atoms at rest. Vzz is the tensor's principal value of largest size. A coupling is the size of eQVzz/h, for the isotope's tabulated quadrupole moment Q (Stone, IAEA, INDC(NDS)-0833, 2021). A site's number counts its element's sites in the structure's order.", "The remaining notes are on the crystal's structure and ground state.", "The gap in r²SCAN is typically 20 to 30% too narrow, by our tests."], "structure": {"cell": {"a": 3.462, "b": 11.939, "c": 11.866}, "sites": [["Sr", "4c", 0, 0.1016, 0.25], ["Y", "8f", 0, 0.3708, 0.0381], ["Ti", "4c", 0, 0.8324, 0.25], ["N", "4a", 0, 0, 0], ["N", "4c", 0, 0.4155, 0.25], ["N", "8f", 0, 0.2576, 0.6214]], "relaxed_in": "r²SCAN", "starting_structure": "a calculated one from the Alexandria database"}, "values": {"sites": {"Sr": {"Vzz_1e21_V_per_m2": -3.77, "asymmetry": 0.65, "isotope": "87Sr", "quadrupole_coupling_size_MHz": 27.8, "highest_NQR_line_MHz": 4.47}, "Y": {"Vzz_1e21_V_per_m2": 3.47, "asymmetry": 0.23}, "Ti": {"Vzz_1e21_V_per_m2": 3.46, "asymmetry": 0.5, "isotope": "49Ti", "quadrupole_coupling_size_MHz": 20.6, "highest_NQR_line_MHz": 4.31}, "N1": {"Vzz_1e21_V_per_m2": 4.42, "asymmetry": 0.0, "Vzz_axis": "at 89° to its shortest bond (to Y)", "isotope": "14N", "quadrupole_coupling_size_MHz": 2.19, "highest_NQR_line_MHz": 1.64}, "N2": {"Vzz_1e21_V_per_m2": -1.27, "asymmetry": 0.27, "Vzz_axis": "along a", "isotope": "14N", "quadrupole_coupling_size_MHz": 0.628, "highest_NQR_line_MHz": 0.514}, "N3": {"Vzz_1e21_V_per_m2": -2.56, "asymmetry": 0.16, "Vzz_axis": "towards a neighbouring Ti", "isotope": "14N", "quadrupole_coupling_size_MHz": 1.26, "highest_NQR_line_MHz": 0.998}}}, "ground_state": {"method": "r²SCAN", "program": "dft", "energy_above_hull_meV_per_atom": 83, "magnetic_order": "none"}, "notes_on_the_results": {"notes": ["By Löwdin's projections, N1's p orbital along the axis of Vzz holds 1.33 electrons, and the two across it 1.47 each on average; N2's p orbital along the axis of Vzz holds 1.43 electrons, and the two across it 1.42 each on average; N3's p orbital along the axis of Vzz holds 1.42 electrons, and the two across it 1.41 each on average. These counts move charge from anions to cations, so they compare only between sites with like neighbours, and to about 0.03 electron. In our tests an imbalance of under 0.2 electron followed the gradient poorly."]}, "run_times": {"this_property": ["r²SCAN single point with electric field gradients (16 atoms, 192 k-points): 23 s on 4 vCPUs (AMD EPYC).", "r²SCAN single point (16 atoms, 192 k-points): 31 s on 4 vCPUs (AMD EPYC).", "Together these used 3.6 vCPU-minutes."]}}